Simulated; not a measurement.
{"formula": "Sr2ZnMoO6", "space_group": "I4/m", "property": "point defect", "of": {"defect": "Tb on Sr's site"}, "method": {"name": "HSE06 supercell at one k-point, with the atoms held where r²SCAN left them after a search in PBEsol, and corrected for its size, with the 4f electrons of Tb held in the core, as many as Tb³⁺ has", "program": "VASP 6.6.1, with our DFT code for the band gap and the permittivities, and pydefect 0.10.1 for the correction", "known_error": "This sort of defect wasn't checked systematically, but donors' levels deeper than 0.1 eV were 0.3 eV from measured ones on average, and anion vacancies' 0.5 eV; any level at which the 4f shell of Tb gains or loses an electron is missing, and so is any charge that needs one."}, "notes": ["Charges from +1 to −1 were calculated, in a supercell of 60 atoms whose images lie 9.7 Å apart. There, at one mean-value k-point, away from Γ, VASP relaxed ten defect structures with PBEsol, and then, with r²SCAN, the best at each charge that the defect held. A relaxation stops, often at its first step in the second functional, once it is predicted to gain under 4 meV more in the first or 8 meV in the second, and that gain is counted. One that runs out of steps may have up to 50 meV left. The size correction (after Kumagai and Oba) uses a static permittivity of 30 to 37 by axis.", "Only the nearest neighbours are listed, so longer bonds may be left out.", "In such a compound of Mo, HSE06's gap may be too wide as well as too narrow, and the levels' depths err with it.", "The remaining notes are on the crystal's structure and ground state.", "The gap in r²SCAN is typically 20 to 30% too narrow, by our tests."], "caution": "Some of these results are doubtful; see the notes after them.", "values": {"host_band_gap_eV": 3.64, "stable_charges": [1, 0], "further_charges_may_be_stable": true, "transition_levels": [{"charges": "+1/0", "above_valence_band_eV": 3.06, "below_conduction_band_eV": 0.58}]}, "structure": {"cell": {"a": 5.562, "c": 8.019}, "sites": [["Sr", "4d", 0, 0.5, 0.25], ["Zn", "2a", 0, 0, 0], ["Mo", "2b", 0, 0, 0.5], ["O", "4e", 0, 0, 0.2607], ["O", "8h", 0.2189, 0.302, 0]], "relaxed_in": "r²SCAN", "starting_structure": "a measured one from the Crystallography Open Database"}, "ground_state": {"method": "r²SCAN", "program": "our DFT code", "energy_above_hull_meV_per_atom": 3, "magnetic_order": "none"}, "notes_on_the_results": {"notes": ["VASP then ran HSE06 on three of the defect's structures and on the perfect cell, with the atoms held. Those are the states that were stable in r²SCAN or might become so, and the hybrid hasn't tested any other charge. The valence-band top is the perfect cell's highest level, moved by r²SCAN's step from its k-point to the true top, and the gap of 3.6 eV is HSE06's by our DFT code.", "As the Fermi level rises through the gap, the defect's charge goes from +1 to 0. (+1/0) lies 3.06 eV above the valence-band top and 0.58 eV below the conduction-band bottom. No negative state was found to be stable in the gap (but no starting structure put a second electron into the first one's distortion).", "Counting from the valence-band top, the study from r²SCAN's energies, in the same gap, has (+1/0) at 2.90 eV. That study's energy at a charge of 0 isn't plain r²SCAN's, whose self-interaction tends to spread a carrier. The trapped electron's energy is taken from its orbital, as calculated in the same structure without that carrier.", "At a charge of +1, it has 10 O at 2.37 to 3.17 Å, where Sr had 12 O at 2.59 to 3.05 Å (of which 2 O are now 3.01 to 3.09 Å away). At a charge of 0, with one unpaired electron and 79% of the atoms' spin on one Mo, it has 10 O at 2.33 to 3.22 Å, where Sr had 12 O at 2.59 to 3.05 Å (of which 2 O are now 3.15 to 3.21 Å away), and lies 0.3 Å off the site.", "With self-interaction taken out, the study in r²SCAN traps an electron 0.74 eV from the conduction-band bottom, at a charge of 0. Methods can differ by half an eV or more on such a carrier, even on one structure.", "The 4f electrons of Tb are held in the core, so any band edge, level or trapping that they would bring is left out. At a charge of −1 the extra electrons spread widely from each of the search's usual starting structures that settled in PBEsol, whose conduction band lies too low. So four distorted starting structures were relaxed again at a k-point where that band lies 0.05 eV higher. None gave a settled structure with those electrons localised in the gap. A DX centre isn't ruled out."]}, "run_times": {"this_property": ["Our DFT code, r²SCAN single point (10 atoms, 4×4×4 k-mesh): 12 s on 4 vCPUs (AMD EPYC 7R43).", "Our DFT code, HSE06 single point with band energies (10 atoms, 4×4×4 k-mesh, bands at 4 k-points): 35 s on 16 vCPUs (AMD EPYC).", "Our DFT code, r²SCAN single point with band energies (10 atoms, 6×6×6 k-mesh, bands at 4 k-points): 8 s on 4 vCPUs (AMD EPYC).", "Our DFT code, r²SCAN DFPT Γ-point phonons, permittivity and Born charges with their ground state (10 atoms, 5×5×5 k-mesh, further k-points of its own for the field's response): 21 s on 16 vCPUs (AMD EPYC).", "pydefect, finite-size charge corrections, 17 runs: 2 to 3 s each on 4 vCPUs (AMD EPYC), summing to 42 s.", "Its runs, timed or not, include those on the perfect crystal, and the semilocal search for the defect's structures."]}}